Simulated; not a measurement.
{"formula": "Ba3BiFe2O8", "space_group": "P-3m1", "property": "magnetic ground state among collinear orders", "method": {"name": "r²SCAN+U (U = 2.5 eV on Fe)", "program": "dft", "known_error": "On oxides and halides with a U in our tests, it told rightly whether a magnet has a net moment or is an antiferromagnet in 158 of 184, missed measured ordered moments by 0.3 μB on average, and gave an order to 10 of 11 that really have none. Its competing phases and elements may have used any of our builds. Put on one zero, their energies agreed within 0.13 meV per atom in nine of ten, but about one magnetic run in fifty ended in another state."}, "notes": ["The moments are spins alone, and a site's is that within a sphere whose radius is about 0.4 of its atom's shortest bond.", "A label such as O1 counts that element's sites, in the structure's order.", "The values with spin–orbit coupling rest on a further run, with no atom moved and the spins started along c. All the others leave it out.", "In our tests on oxides, the gap in r²SCAN with a U missed measured ones by 0.5 eV on average, and was about as often too wide as too narrow."], "caution": "Some of these results are doubtful; see the notes after them.", "values": {"magnetic_order": "antiferromagnetic", "kind_of_order_is_decided_in_this_method": true, "net_moment_μB_per_formula_unit": 0.0, "site_moments_μB": {"Bi": [0.07, -0.07], "Fe": [3.54, -3.54], "O1": [0.2, -0.2], "O2": [0.05, -0.05]}, "with_spin_orbit": {"sizes_of_spin_moments_μB": {"Fe": 3.54, "O": {"from": 0.05, "to": 0.2}}}, "without_it_on_the_same_k_points": {"sizes_of_spin_moments_μB": {"Fe": 3.54, "O": {"from": 0.05, "to": 0.2}}}, "list_of_orders": [{"order": "the ground state's order (spins opposed in all of the Fe–Fe pairs at 4.69 Å and none at 5.58 Å)", "energy_meV_per_magnetic_atom": -0.9}, {"order": "parallel spins", "energy_meV_per_magnetic_atom": 0}, {"order": "spins opposed in 1/6 of the Fe–Fe pairs at 4.69 Å and 1/3 at 5.58 Å", "energy_meV_per_magnetic_atom": 55}, {"order": "spins opposed in 2/3 of the Fe–Fe pairs at 4.69 Å and 2/3 at 5.58 Å", "energy_meV_per_magnetic_atom": 111}]}, "structure": {"cell": {"a": 5.978, "c": 7.561}, "sites": [["Ba", "1a", 0, 0, 0], ["Ba", "2d", "1/3", "2/3", 0.3421], ["Bi", "1b", 0, 0, 0.5], ["Fe", "2d", "1/3", "2/3", 0.7898], ["O", "2d", "1/3", "2/3", 0.0252], ["O", "6i", 0.1686, 0.8314, 0.6829]], "relaxed_in": "r²SCAN+U (U = 2.5 eV on Fe)", "starting_structure": "a calculated one from the Alexandria database"}, "ground_state": {"method": "r²SCAN+U", "program": "dft", "energy_above_hull_meV_per_atom": 74}, "notes_on_the_results": {"notes": ["By their coarse meshes of k-points, the list's energies can be several meV off.", "Spins are opposed in all of the Fe–Fe pairs at 4.69 Å and in none at 5.58 Å. The spins form (001) layers 3.2 to 4.4 Å apart, two up and two down.", "This is the lowest state found from ten collinear starts. The list's distances and energies, per Fe, are from rougher runs with fewer k-points, on the structure relaxed from parallel spins. With the full k-points, and relaxed only where that promised a gain, this state lies 0.9 meV per Fe below parallel spins. Relaxing this order promised next to no gain, so its structure is the one to which the parallel start relaxed. The list leaves out further states, from +111 up."]}}